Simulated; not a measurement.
{"formula": "Cs2LiInAs2", "space_group": "Ibam", "property": "effective masses", "method": {"name": "r²SCAN+rVV10 without spin–orbit coupling or phonons, as the bare bands' conductivity masses, averaged over each edge's carriers at 300 K", "program": "The DFT code and BoltzTraP2 26.3.1", "known_error": "In our tests against HSE06 with spin–orbit coupling, r²SCAN's mean masses were 8% off for the electrons of 12 semiconductors and 13% off for the holes of nine, which were mostly too light."}, "notes": ["A carrier's mass is the harmonic mean over directions.", "The distance to the next band is the least at one k-point, among the states within 0.1 eV of the edge.", "Spin–orbit coupling on its heavy atoms can change the masses markedly.", "Coordinates of k are in the reciprocal axes of the conventional cell.", "The remaining notes are on the crystal's structure and ground state.", "The gap in r²SCAN+rVV10 is typically 20 to 30% too narrow, by our tests."], "caution": "The crystal's structure or ground state is in some doubt; see the notes after the results.", "values": {"electron_mass_mₑ": 0.59, "electron_masses_by_direction_mₑ": {"along a": 0.39, "along c": 0.55, "along b": 1.6}, "electron_density_of_states_mass_mₑ": 0.68, "effective_density_of_conduction_states_at_300_K_per_cm3": 1.4e+19, "conduction_bottom_at": "Γ", "distance_to_the_next_conduction_band_eV": 0.17, "hole_mass_mₑ": 0.82, "hole_masses_by_direction_mₑ": {"along a": 0.48, "along c": 0.75, "along b": 3.7}, "hole_density_of_states_mass_mₑ": 1.0, "effective_density_of_valence_states_at_300_K_per_cm3": 2.5e+19, "valence_top_at": "zone-boundary point k = (0, 1, 0)", "distance_to_the_next_valence_band_eV": 0.09}, "structure": {"cell": {"a": 6.605, "b": 16.708, "c": 6.664}, "sites": [["Cs", "8j", 0.2334, 0.176, 0], ["Li", "4a", 0, 0, 0.25], ["In", "4b", 0.5, 0, 0.25], ["As", "8j", 0.2377, 0.4128, 0]], "relaxed_in": "r²SCAN+rVV10", "starting_structure": "a calculated one, made by putting other elements into a structure from the Materials Project or the Crystallography Open Database and relaxing it with the learned potential PET-OMat"}, "ground_state": {"method": "r²SCAN+rVV10", "program": "dft", "energy_above_hull_meV_per_atom": 8, "magnetic_order": "none"}, "notes_on_the_results": {"notes": ["The remaining notes are on the crystal's structure and ground state.", "The crystal lies 8 meV per atom above another structure of this formula, one built by analogy with a form of K₂LiInAs₂, in space group Cmce."]}, "run_times": {"this_property": ["r²SCAN+rVV10 single point with band energies, 6 runs (12 atoms, 32 k-points): from 10 s (bands at 32 k-points) to 40 s (bands at 254 k-points) on 16 vCPUs, summing to 1.9 min.", "BoltzTraP2, band interpolation and Boltzmann transport (12 atoms, 5 bands, 614 irreducible k-points): 13 s on 4 vCPUs (AMD EPYC).", "Together these used 31 vCPU-minutes."]}}